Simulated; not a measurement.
{"formula": "Hf3TiO8", "space_group": "P-1", "property": "refractive index and optical absorption", "method": {"name": "r²SCAN by independent particles, moved to HSE06's gap, without excitons, local fields, phonons or spin–orbit coupling", "program": "dft", "known_error": "In our tests on 54 crystals with direct gaps over 1.2 eV, it missed the refractive index measured below the gap by 3% on average, while Abbe numbers were about a quarter too high, and absorption near the edge was often only half the measured."}, "notes": ["The onsets share the error of HSE06's gap. In our tests on 35 oxides of early transition metals to which it gave over 4 eV, HSE06's gap was always wider than the measured one, mostly an edge of absorption, by 1.0 eV on average.", "The remaining notes are on the crystal's structure and ground state.", "In a wide-gap oxide of Ti, V, Nb, Ta, Mo or W, the gap in r²SCAN is typically 0 to 15% below the measured edge of absorption, by our tests."], "values": {"refractive_index_at_long_wavelengths": 2.15, "electronic_permittivity": 4.61, "refractive_index_at_589_nm": 2.2, "refractive_index_at_589_nm_by_polarisation": {"at 10° from b": 2.14, "at 26° from a": 2.22, "at 16° from c": 2.23}, "birefringence_at_long_wavelengths": 0.083, "birefringence_at_589_nm": 0.093, "abbe_number": 34, "onset_of_direct_absorption_at_1_per_μm_eV": 4.69, "onset_above_band_gap_eV": 0.1, "onset_of_direct_absorption_at_10_per_μm_eV": 4.98, "direct_absorption_at_589_nm_per_μm": 0, "efficiency_of_an_ideal_solar_cell_0.5_μm_thick_by_direct_absorption_percent": 0.0}, "structure": {"cell": {"a": 5.044, "b": 5.26, "c": 10.203, "alpha": 90.66, "beta": 90.83, "gamma": 99.17}, "sites": [["Hf", "2i", 0.2154, 0.2859, 0.4804], ["Hf", "2i", 0.2183, 0.2916, 0.9786], ["Hf", "2i", 0.2201, 0.794, 0.7704], ["Ti", "2i", 0.2484, 0.7938, 0.2731], ["O", "2i", 0.0391, 0.0346, 0.6243], ["O", "2i", 0.0505, 0.0217, 0.1219], ["O", "2i", 0.0613, 0.533, 0.6248], ["O", "2i", 0.0633, 0.5293, 0.1342], ["O", "2i", 0.4273, 0.6471, 0.407], ["O", "2i", 0.426, 0.6567, 0.9168], ["O", "2i", 0.4337, 0.137, 0.3383], ["O", "2i", 0.4449, 0.16, 0.8323]], "relaxed_in": "r²SCAN", "starting_structure": "an ordered model of a disordered alloy, made by putting other elements into a structure from the Materials Project or the Crystallography Open Database and relaxing it with the learned potential PET-OMat"}, "ground_state": {"method": "r²SCAN", "program": "dft", "energy_above_hull_meV_per_atom": 27, "magnetic_order": "none"}, "notes_on_the_results": {"notes": ["Every transition is moved up by 1.29 eV, which makes the least direct gap 4.65 eV, as in HSE06. The band gap in HSE06 is 4.59 eV, and without phonons nothing is absorbed between the two.", "The transition across r²SCAN's least direct gap, at Γ, is forbidden or nearly so: its Kane energy 2|p|²/m is under 0.01 eV. The first transition at that point whose mean Kane energy is 1 eV or more lies 2.04 eV higher.", "Some polarisation reaches 1 per μm at 4.66 eV, and at 4.76 eV all of them do, a spread of 0.10 eV. The first polarisation lies at 31° from c and the last at 37° from a, 88° apart.", "Up to 12 eV, the mean ε₂, smoothed, has a peak of 6.1 at 11.6 eV."]}, "run_times": {"this_property": ["HSE06 single point with band energies (24 atoms, 18 k-points, bands at 7 k-points): 25 s on 16 vCPUs (AMD EPYC).", "r²SCAN single point with independent-particle optics, 2 runs (24 atoms, 72 k-points): 19 s (1 k-point for the optics, 76 empty bands) and 9.7 min (103 empty bands) on 16 vCPUs (AMD EPYC).", "Together these used 2.8 vCPU-hours."]}}